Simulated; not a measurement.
{"formula": "Zr2Zn3Al", "space_group": "Fmmm", "property": "relaxed structure and formation energy", "method": {"name": "r²SCAN", "program": "dft", "known_error": "On alloys and other crystals with few anions or none in our tests, it missed measured formation enthalpies by 0.05 eV per atom and volumes by 1.5% on average. Its competing phases and elements may have used any of our builds. Put on one zero, their energies agreed within 0.13 meV per atom in nine of ten, but about one magnetic run in fifty ended in another state."}, "notes": ["A learned potential took the relaxation's first steps, and DFT finished it. No distortion of lower symmetry was looked for, except any that an order of spins or orbitals brings, so the crystal may be unstable against one.", "The hull is built from a list of measured and predicted phases of these elements, in the same method. Most of those were relaxed by a learned potential and then loosely by DFT, which in a few left the potential's cell as it was.", "In our tests the cohesive energies of 22 transition metals missed by 0.4 eV per atom on average, and a compound carries its elements' errors in proportion.", "The states at the Fermi level are averaged over about 0.1 eV.", "A label such as Zr1 counts that element's sites, in the structure's order.", "The formation energy is relative to ω-Zr (lower in r²SCAN than its usual form), hcp Zn and fcc Al."], "structure": {"cell": {"a": 6.474, "b": 8.595, "c": 14.882}, "sites": [["Zr", "8f", 0.25, 0.25, 0.25], ["Zr", "8g", 0.2473, 0, 0], ["Zn", "8i", 0, 0, 0.1656], ["Zn", "16m", 0, 0.2485, 0.0827], ["Al", "8i", 0, 0, 0.3337]], "relaxed_in": "r²SCAN", "before_relaxation": {"source": "a guess, made by putting other elements into a known structure and scaling its cell", "space_group": "Fmmm", "cell": {"a": 6.546, "b": 8.718, "c": 15.056}, "sites": [["Zr", "8f", 0.25, 0.25, 0.25], ["Zr", "8g", 0.2486, 0, 0], ["Zn", "8i", 0, 0, 0.1659], ["Zn", "16m", 0, 0.249, 0.0828], ["Al", "8i", 0, 0, 0.3337]]}}, "values": {"formation_energy_eV_per_atom": -0.432, "energy_above_hull_meV_per_atom": 14, "cohesive_energy_eV_per_atom": 3.66, "band_gap_eV": 0.0, "states_at_fermi_level_per_eV_per_atom": 0.44, "unenhanced_sommerfeld_coefficient_mJ_per_K2_per_mol_of_atoms": 1.03, "density_g_per_cm3": 6.51, "volume_Å3_per_atom": 17.25, "magnetic_order": "none", "dimensions_of_bonding": 3, "is_polar": false, "nearest_neighbours_Å": {"Zn–Zn": 2.46, "Zn–Al": 2.49, "Zr–Zn": 2.94, "Zr–Al": 2.96}, "neighbours": {"Zr1": "4 Al at 2.96 Å, 8 Zn at 2.97 Å and 2 Zr at 3.24 Å", "Zr2": "10 Zn (6 at 2.94 and 4 at 2.98 Å), 2 Al at 2.97 Å and 2 Zr at 3.20 and 3.27 Å", "Zn1": "2 Zn at 2.47 Å, 3 Al (1 at 2.50 and 2 at 3.24 Å) and 6 Zr (2 at 2.94 and 4 at 2.97 Å)", "Zn2": "2 Zn at 2.46 and 2.47 Å, 1 Al at 2.49 Å and 6 Zr (2 at 2.94, 2 at 2.97 and 2 at 2.98 Å)", "Al": "5 Zn (2 at 2.49, 1 at 2.50 and 2 at 3.24 Å) and 6 Zr (4 at 2.96 and 2 at 2.97 Å)"}, "lowest_mixture_of_other_formulas": [{"formula": "ZrZn2", "space_group": "Fd-3m", "share_of_atoms": 0.5, "formation_energy_eV_per_atom": -0.374, "structure_is_from": "the Materials Project"}, {"formula": "ZrZnAl", "space_group": "Imma", "share_of_atoms": 0.5, "formation_energy_eV_per_atom": -0.517, "structure_is_by_analogy": true}], "energy_above_that_mixture_meV_per_atom": 14}, "notes_on_the_results": {"notes": ["Another structure of this formula, one from Alexandria in space group Pmm2, lies 2 meV per atom below the crystal, which counts as a tie, and has nearly the same volume.", "No lower state came from starting with parallel or opposed spins."]}, "run_times": {"relaxation_and_ground_state": ["The learned potential PET-MAD, first guess at the structure, which DFT may not use (12 atoms): 11 s on 4 vCPUs (Intel Xeon).", "r²SCAN single point, 9 runs (12 atoms): from 13 s (189 k-points, light settings) to 49 s (189 k-points, spin-polarised, light settings) on 4 vCPUs (Intel Xeon), summing to 4.3 min.", "r²SCAN single point, 3 runs: from 10 s (12 atoms, 504 k-points) to 24 s (12 atoms, 189 k-points, spin-polarised, light settings) on 16 vCPUs (Intel Xeon), summing to 46 s.", "r²SCAN relaxation (12 atoms, 189 k-points, 4 steps): 8 s on 16 vCPUs (AMD EPYC).", "r²SCAN single point with band energies (12 atoms, 240 k-points, bands at 195 k-points): 24 s on 16 vCPUs (Intel Xeon).", "Together these used 39 vCPU-minutes."]}}